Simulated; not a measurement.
{"formula": "Rb4NpPu3O8", "space_group": "R-3m", "property": "vacancy", "of": {"defect": "Rb vacancy", "charge": 0}, "method": {"name": "r²SCAN supercell, relaxed in a fixed cell", "program": "dft", "known_error": "In 25 pure metals the vacancy's energy was 0.3 eV from the measured one on average and up to 1.1 eV off, and five vacancies other than O's in compounds with a gap were 0.2 to 1.1 eV too low; no alloy or metallic compound was checked, and of magnetic compounds only two oxides, whose O vacancies were 0.3 and 0.9 eV too high."}, "notes": ["Only the neutral defect was calculated, though in a crystal with a gap a charged one may cost less.", "An element's sites are numbered in the order in which the structure lists them.", "The values leave out spin–orbit coupling.", "The remaining notes are on the crystal's structure and ground state.", "A partly filled 5f shell has several states in r²SCAN, and a calculation can end in one that is up to 0.1 eV per atom above the lowest, with another gap and another ranking of the magnetic orders.", "The ground state's moments on neptunium and plutonium are the spins alone, without the orbital moments that spin–orbit coupling brings. The real moments on neptunium and plutonium, and their order, may be quite different, or they may vanish.", "r²SCAN puts the filled 5f levels of neptunium and plutonium too high and the empty ones too low, so the real gap may be much wider than r²SCAN's, as it was by 1.5 to 2 eV in our tests of three dioxides.", "With spin–orbit coupling a gap in r²SCAN is usually too narrow, so it needn't be nearer the real one than the gap without.", "r²SCAN can choose the wrong magnetic order, or give one to a crystal that really has none."], "caution": "The crystal's structure or ground state is in some doubt; see the notes after the results.", "structure": {"cell": {"a": 7.248, "c": 19.542}, "sites": [["Rb", "3a", 0, 0, 0], ["Rb", "9e", 0.5, 0, 0], ["Np", "3b", 0, 0, 0.5], ["Pu", "9d", 0.5, 0, 0.5], ["O", "6c", 0, 0, 0.2257], ["O", "18h", 0.1667, 0.8333, 0.5601]], "relaxed_in": "r²SCAN", "starting_structure": "a calculated one from the Alexandria database"}, "values": {"formation_energy_with_its_atom_put_in_its_element_eV": null, "element_as": null, "change_of_net_moment_muB": null}, "ground_state": {"method": "r²SCAN", "program": "dft", "energy_above_hull_meV_per_atom": 42, "magnetic_order": "antiferromagnetic"}, "notes_on_the_results": {"notes": ["Its energy isn't settled. The supercell's run with the atom put back didn't finish, so it isn't known how much the crystal itself gains by distorting. It changes the moments of atoms over 5.3 Å away by up to 6.0 μB, so the supercell has left the crystal's magnetic state. In a supercell of 96 atoms that repeats every 12.6 Å, the calculation gave −0.19 eV for the vacancy on Rb1, against bcc Rb (space group Im-3m). The cell's net moment changed by 7.00 μB. A lone vacancy's energy in this crystal may be very different, so nothing here counts as a value. A learned potential (PET-OMat) gave DFT its first guess.", "The remaining notes are on the crystal's structure and ground state.", "Against the structure on which the magnetic orders were first compared, the lowest one's relaxation shifts atoms by up to 0.07 Å.", "The ground state's band edges weren't searched for again with spin–orbit coupling, so its gap with that may be too wide."]}, "run_times": {"this_property": ["The learned potential PET-OMat, relaxations of a supercell with a vacancy (95 atoms, 2 defect positions): 46 s on 16 vCPUs (AMD EPYC).", "r²SCAN relaxation in a fixed cell, with its SCF unconverged, 4 runs (8 k-points, spin-polarised): from 18 min (95 atoms) to 39 min (96 atoms) on 16 vCPUs, summing to 1.8 h.", "r²SCAN relaxation in a fixed cell, 2 runs (95 atoms, 8 k-points, spin-polarised): 3.7 h (5 steps) and 3.9 h (6 steps) on 32 vCPUs (Intel Xeon).", "r²SCAN single point, with its SCF unconverged, 3 runs (95 atoms, spin-polarised): from 14 min (8 k-points) to 1.7 h (3×3×3 k-mesh) on 16 vCPUs, summing to 2.5 h.", "r²SCAN single point, with its SCF unconverged (32 atoms, 24 k-points, spin-polarised): 14 min on 4 vCPUs (Intel Xeon).", "r²SCAN single point, 3 runs (95 atoms, spin-polarised): from 45 min (8 k-points) to 3.8 h (3×3×3 k-mesh) on 32 vCPUs, summing to 6.1 h.", "r²SCAN single point, 2 runs (32 atoms, spin-polarised): 4.0 min (81 k-points) and 5.9 min (24 k-points) on 16 vCPUs.", "r²SCAN relaxation in a fixed cell, unfinished, 2 runs (8 k-points, spin-polarised): 5.0 h (95 atoms) and 5.0 h (96 atoms) on 32 vCPUs (Intel Xeon).", "Together these used 833 vCPU-hours.", "Its runs, timed or not, include those on the perfect crystal, but not any shared ones behind its element's energy."]}}